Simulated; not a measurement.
{"formula": "BaSb", "space_group": "Pbca", "property": "electric field gradients and quadrupole couplings", "method": {"name": "r²SCAN+rVV10", "program": "dft", "known_error": "In our tests on 74 crystals, 83 quadrupole couplings of various elements lay typically 10% from the measured ones, and within 25% four times in five, though small ones can be far off."}, "notes": ["The gradients are for atoms at rest. Vzz is the tensor's principal value of largest size. A coupling is the size of eQVzz/h, for the isotope's tabulated quadrupole moment Q (Stone, IAEA, INDC(NDS)-0833, 2021).", "Spin–orbit coupling is left out, which can move the gradients at and beside Sb. In our tests it moved some heavy elements' by next to nothing, and Bi's in Bi₂Se₃ by over half.", "The remaining notes are on the crystal's structure and ground state.", "Without spin–orbit coupling, a narrow gap in r²SCAN+rVV10 of a compound of Sb, Te, Hg or Tl can be too wide as well as too narrow."], "caution": "The crystal's structure or ground state is in some doubt; see the notes after the results.", "values": {"sites": {"Ba": {"Vzz_1e21_V_per_m2": 8.02, "asymmetry": 0.34, "isotope": "137Ba", "quadrupole_coupling_size_MHz": 45.8, "highest_NQR_line_MHz": 23.3}, "Sb": {"Vzz_1e21_V_per_m2": 42.1, "asymmetry": 0.08, "Vzz_axis": "towards a neighbouring Sb", "isotope": "121Sb", "quadrupole_coupling_size_MHz": 553, "highest_NQR_line_MHz": 166}}}, "structure": {"cell": {"a": 6.516, "b": 9.283, "c": 11.003}, "sites": [["Ba", "8c", 0.1347, 0.1947, 0.1205], ["Sb", "8c", 0.1383, 0.0219, 0.3997]], "relaxed_in": "r²SCAN+rVV10", "starting_structure": "a calculated one from the Alexandria database"}, "ground_state": {"method": "r²SCAN+rVV10", "program": "dft", "energy_above_hull_meV_per_atom": 57, "magnetic_order": "none"}, "notes_on_the_results": {"notes": ["Among the atoms of Sb, Vzz lies along 4 different directions.", "By Löwdin's projections, Sb's p orbital along the axis of Vzz holds 0.94 electrons, and the two across it 1.41 each on average. These counts move charge from anions to cations, so they compare only between sites with like neighbours, and to about 0.03 electron. In our tests such counts followed large changes of a gradient, but not always those of about 10%.", "The remaining notes are on the crystal's structure and ground state.", "Another structure of this formula, one from OQMD in space group P-62m, lies 55 meV per atom below the crystal."]}, "run_times": {"this_property": ["r²SCAN+rVV10 single point with electric field gradients (16 atoms, 60 k-points): 17 s on 16 vCPUs (Intel Xeon).", "r²SCAN+rVV10 single point (16 atoms, 60 k-points): 21 s on 16 vCPUs (Intel Xeon).", "Together these used 10 vCPU-minutes."]}}